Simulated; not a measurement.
{"formula": "Nd6Pd13Zn4", "space_group": "Im-3m", "property": "plasma frequency and Fermi velocity", "method": {"name": "r²SCAN", "program": "Our DFT code and BoltzTraP2 26.3.1", "known_error": "In our tests on 28 metals, its plasma frequencies missed the measured ones by 13% in the median and were mostly too high, most of all in the magnets Fe and FeSn, at 1.7 and 2.6 times the measured."}, "notes": ["BoltzTraP2 interpolated the bands from 145 irreducible k-points. The sums over the Fermi surface are at 300 K, without spin–orbit coupling. The plasma frequency is Drude's, unscreened. All electrons are taken to have one mean free path λ, which isn't calculated. Correlations that make electrons heavier are left out.", "The remaining notes are on the crystal's structure and ground state.", "Nd is calculated as trivalent, with its 4f electrons held in the core, so their moment and levels are left out. Its PAW file is pslibrary's, regenerated with an added f projector that was set by agreement with VASP."], "structure": {"cell": {"a": 9.61}, "sites": [["Nd", "12e", 0.3027, 0, 0], ["Pd", "2a", 0, 0, 0], ["Pd", "24h", 0, 0.3295, 0.3295], ["Zn", "8c", 0.25, 0.25, 0.25]], "relaxed_in": "r²SCAN", "starting_structure": "a calculated one from the Materials Project"}, "values": {"plasma_frequency_eV": 2.99, "rms_fermi_velocity_1e5_m_per_s": 4.56, "resistivity_times_mean_free_path_1e-16_ohm_m2": 25.7}, "ground_state": {"method": "r²SCAN", "program": "our DFT code", "energy_above_hull_meV_per_atom": 0, "magnetic_order_without_4f_moments": "none"}, "notes_on_the_results": {"notes": ["On their own k-mesh, these sums have 0.32 states per eV and atom at the Fermi level."]}, "run_times": {"this_property": ["Our DFT code, r²SCAN single point with band energies, 7 runs (23 atoms, 5×5×5 k-mesh): from 13 s (bands at 29 k-points) to 72 s (bands at 320 k-points) on 16 vCPUs (AMD EPYC), summing to 5.0 min.", "BoltzTraP2, band interpolation and Boltzmann transport, 4 runs (23 atoms, 7 bands): from 3 s (16 irreducible k-points) to 3 s (145 irreducible k-points) on 4 vCPUs (AMD EPYC), summing to 12 s.", "Together these used 81 vCPU-minutes."]}}